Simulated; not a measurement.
{"formula": "Sm(SO4)(OH)", "space_group": "P2_1/c", "property": "lattice thermal conductivity", "of": {"temperature_K": 600}, "method": {"name": "the phonons' Boltzmann equation with three-phonon, four-phonon and isotope scattering, and wave-like tunnelling between branches, on forces from r²SCAN", "program": "Our DFT code, phono3py 4.13 and FourPhonon 1.3, with our own scripts for the force constants", "known_error": "In our tests near 300 K, some in PBEsol, crystals that were too anharmonic for this method or had imaginary modes came out at 0.3 to 4 times the measured value."}, "notes": ["Wavevectors q are in the reciprocal axes of the conventional cell.", "Our tests of these vibrations against measurement had no crystal with a partly filled 4f shell in the core.", "The remaining notes are on the crystal's structure and ground state.", "Sm is calculated as trivalent, with its 4f electrons held in the core, so their moment and levels are left out. Its PAW file is pslibrary's, regenerated with an added f projector that was set by agreement with VASP.", "Sm's empty 4f level may really lie below the conduction band, and narrow the gap.", "The gap in r²SCAN is usually too narrow, unless a real 4f level lies inside it."], "caution": "Some of these results are doubtful; see the notes after them.", "structure": {"cell": {"a": 4.442, "b": 12.347, "c": 6.966, "beta": 111.25}, "sites": [["Sm", "4e", 0.165, 0.0629, 0.302], ["H", "4e", 0.2113, 0.6542, 0.9774], ["S", "4e", 0.4087, 0.1466, 0.8891], ["O", "4e", 0.1978, 0.0686, 0.9498], ["O", "4e", 0.2318, 0.2483, 0.8228], ["O", "4e", 0.2357, 0.5837, 0.0429], ["O", "4e", 0.295, 0.6655, 0.4344], ["O", "4e", 0.4757, 0.0978, 0.7152]], "relaxed_in": "r²SCAN", "starting_structure": "a measured one from the Crystallography Open Database"}, "values": {"conductivity_W_per_m_K": null}, "ground_state": {"method": "r²SCAN", "program": "our DFT code", "energy_above_hull_meV_per_atom": 0, "magnetic_order_without_4f_moments": "none"}, "notes_on_the_results": {"notes": ["The conductivity isn't settled, since the calculation gives its phonons a mean width of 9.0% of their frequencies, which is too wide for the method, whose limit is 8%. That width may be the method's error, since the crystal has stiff bonds, with phonons up to 3682 cm⁻¹, and where such bonds swing, as in a molecular ion, this method can overstate four-phonon scattering. Without four-phonon scattering, whose calculated rates are unsure once they are so high, the mean width would be 3.0%. The fitted force constants give no imaginary phonon.", "The solution itself came to 1.51 W/(m K), as a mean over directions. That and the figures below may be far off, and count as no values. In our tests, crystals that were too anharmonic mostly came out at 0.4 to 0.9 times their measured conductivities, but CuI at 4 times. The force constants were fitted to the forces in 70 randomly displaced supercells, with Born charges found by perturbation theory in our DFT code with r²SCAN.", "By direction, the solution came to 1.71 W/(m K) along a, 1.48 along b and 1.39 along c, and its principal values are 1.35, 1.48 and 1.71. The lowest lies 1° from the normal to a and b.", "The heat capacity is 3.07 MJ/(m³ K). In displacements as large as classical thermal motion's, the cubic forces are 19% of the harmonic ones. The strongest bonds set that figure, which says little of a loosely held atom. Over all the modes, most of which carry little heat, the phonons' widths are on average 9.0% of their frequencies, and would be 3.0% without four-phonon scattering. Four-phonon collisions make 19% of the scattering of those that carry the heat.", "Half of the heat is carried by phonons below 54 cm⁻¹, and nine tenths below 194, in a spectrum that reaches 3682 and whose widest gap runs from 1262 to 3675. Half is carried by free paths of over 7.8 nm, in modes that hold 0.55% of the heat capacity. Half is carried by phonons that are faster than 2.9 km/s, and half by those that live longer than 2.4 ps. These medians follow whichever modes still carry the heat, so more scattering can raise them.", "By frequency, in steps of 50 cm⁻¹ from zero, the shares of the heat are 37, 43, 6, 4, 2, 0, 1, 1, 1 and 1%, with 4% above 500. By branch, counted from the lowest at each wavevector, the first 6 carry 22, 20, 12, 12, 11 and 2%, and the other 90 together 21%.", "These are the 8 modes with the largest shares of the heat on this mesh of 189 wavevectors, each with its number of equivalent wavevectors, its frequency, speed and lifetime, and their joint share: branch 4 at q = (1/9, 0, 0), ×2, 52 cm⁻¹, 5.6 km/s, 4.4 ps, 3.4%; branch 4 at q = (0, 1/3, 0), ×2, 53 cm⁻¹, 5.5 km/s, 3.4 ps, 3.1%; branch 5 at q = (0, 1/3, 1/7), ×4, 63 cm⁻¹, 5.0 km/s, 2.7 ps, 3.0%; branch 1 at q = (1/9, 1/3, 0), ×4, 32 cm⁻¹, 3.7 km/s, 4.8 ps, 3.0%; branch 2 at q = (1/9, 0, −1/7), ×2, 27 cm⁻¹, 4.1 km/s, 7.1 ps, 2.9%; branch 1 at q = (1/9, 0, 0), ×2, 26 cm⁻¹, 4.2 km/s, 6.1 ps, 2.6%; branch 3 at q = (1/9, 0, −1/7), ×2, 54 cm⁻¹, 5.5 km/s, 3.5 ps, 2.6%; branch 5 at q = (1/9, 1/3, 0), ×4, 70 cm⁻¹, 4.6 km/s, 2.4 ps, 2.3%. The modes nearest Γ also stand for the longer waves that the mesh misses, so their shares, and those of the lowest frequencies, depend on the mesh. The four-phonon rates are sampled at random, so the lifetime and share of a mode that is scattered mostly that way can be far off.", "It would be 21% higher without four-phonon scattering, the same with one isotope of each element, and the same by relaxation times. Tunnelling between modes gives 40% of it, or 0.60 W/(m K), which is left out of the shares of the heat above. Our own correction for the longest sound waves, which phono3py's mesh samples poorly, gives 11% of the conductivity. In grains of 100 nm, whose walls scatter every phonon, it is 1.41 W/(m K), or 93% as much. That includes 0.60 W/(m K) of tunnelling, which was calculated again with the walls' scattering added to the modes' widths. Of the heat in those grains, tunnelling aside, half is carried below 58 cm⁻¹ and nine tenths below 219, and the lowest three branches carry 52%. With tunnelling, the conductivity within such a grain is 1.57 W/(m K) along a, 1.39 along b and 1.30 along c. Tunnelling isn't calculated again for the mean values without four-phonon scattering and with one isotope of each element, but is held at 0.60 W/(m K).", "By the fitted force constants, the lowest optical mode at Γ is 39 cm⁻¹, moving the atoms mostly along c, with 61% of its kinetic energy on Sm, 27% on O and 11% on S; and the lowest mode of the waves that double the cell, at q = (0, 1/2, 0), is 26 cm⁻¹, moving the atoms mostly along c, with 59% of its kinetic energy on Sm, 29% on O and 12% on S. Under 40 cm⁻¹ the fit can be off by tens of cm⁻¹, and can hide a weak instability. A mode can be low because its atoms are heavy, so these shares needn't show which atom is held most loosely.", "At 600 K its phonons are strongly damped. Heat then also shifts their frequencies, which is left out, and can change the value by a third or more. The widths and the four-phonon share may be too high, and the conductivity too low, since the crystal has stiff bonds, with phonons up to 3682 cm⁻¹, and where such bonds swing, as in a molecular ion, this method can overstate four-phonon scattering. The 4f levels of Sm, which scatter phonons and hold heat in a real crystal, are left out. Hydrogen's zero-point motion is large, and its effect on the force constants is left out. In our test, r²SCAN gave LiH 1.5 times its measured conductivity, and NaH 3 times a pressed pellet's.", "A separate calculation of its harmonic spectrum, by frozen waves, found no imaginary mode at its own wavevectors."]}, "run_times": {"this_property": ["Drawing of randomly displaced supercells: 4 s on 4 vCPUs (AMD EPYC).", "Our DFT code, r²SCAN single point, 72 runs: from 7 s (96 atoms, 3 k-points) to 34 s (160 atoms, 6 k-points) on 16 vCPUs, summing to 17 min.", "Our DFT code, r²SCAN single point, 2 runs (96 atoms, 2 k-points): 16 to 17 s each on 4 vCPUs (AMD EPYC).", "Our DFT code, r²SCAN DFPT permittivity and Born charges with their ground state (32 atoms, 30 k-points): 2.4 min on 16 vCPUs (AMD EPYC).", "phono3py and FourPhonon, phonon Boltzmann transport with three-phonon scattering and randomly sampled four-phonon processes, after a fit of force constants to given forces (32 atoms, 189 three-phonon q-points): 12 min on 16 vCPUs (AMD EPYC).", "Together these used 8.4 vCPU-hours."]}}